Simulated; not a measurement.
{"formula": "MnCl2", "space_group": "R-3m", "property": "relaxed structure and ground state", "method": {"name": "RPBE", "program": "dft", "in_general": "The crystal is relaxed with density functional theory in a plane-wave PAW code, using RPBE, a GGA functional, with spin. DFT starts from a learned potential's guess (PET-MAD or PET-OMat) where that lies near the starting structure, and from the starting structure too where the guess goes far. A few collinear magnetic orders are tried wherever a moment survives, and the relaxation keeps the starting symmetry unless such an order lowers it. All this is at 0 K, for perfectly ordered crystals, without zero-point energy, spin–orbit coupling, a Hubbard U or long-range dispersion forces."}, "caution": "Some of these results are doubtful; see the notes after them.", "values": {"volume_Å3_per_atom": 29.78, "density_g_per_cm3": 2.34, "formation_energy_eV_per_atom": -1.148, "band_gap_eV": 2.5, "least_direct_gap_eV": 2.52, "magnetic_order": "antiferromagnetic", "net_spin_moment_μB_per_formula_unit": 0.0, "largest_atomic_spin_moment_μB": 4.42}, "structure": {"cell": {"a": 3.776, "c": 21.705}, "sites": [["Mn", "3a", 0, 0, 0], ["Cl", "6c", 0, 0, 0.2692]], "relaxed_in": "RPBE", "starting_structure": "a calculated one from the Alexandria database", "before_relaxation": {"space_group": "R-3m", "cell": {"a": 3.71, "c": 19.604}, "sites": [["Mn", "3a", 0, 0, 0], ["Cl", "6c", 0, 0, 0.263]]}}, "notes_on_the_results": {"notes": ["Relaxed MnCl₂: space group R-3m, 3 atoms in the primitive cell, 29.78 Å³ per atom, 2.34 g/cm³", "Neighbours: Mn has 6 Cl at 2.59 Å [MnCl₆ octahedron, angles 86 to 94°]. Cl has 3 Mn at 2.59 Å. The shortest Mn–Mn distance is 3.78 Å.", "The strongest bonds, judged by their lengths, form layers, and the shortest contact between those is Cl–Cl at 4.96 Å.", "Formation energy: −1.148 eV per atom, from α-Mn (space group I-43m, taken as ferrimagnetic, unlike the real metal) and Cl₂ molecules.", "Magnetism: antiferromagnetic, with no net moment. Spins are opposed in 2/3 of the Mn–Mn pairs at 3.78 Å. The spins form (110) layers 1.9 Å apart, two up and two down. The moments within atomic spheres, whose radii are about 0.4 of each atom's shortest bond and so grow with it, are Mn ±4.42, Cl ±0.03 μB.", "This is the lowest state found from nine collinear starts. On the structure relaxed from parallel spins, rougher runs with fewer k-points give the states these energies in meV per Mn, by the share of Mn–Mn pairs that are opposed: this order (2/3 at 3.79 Å, 1/3 at 6.56 Å and 1/3 at 7.56 Å), −8.5; 2/3 at 3.79 Å, 2/3 at 6.56 Å and 1/3 at 7.56 Å, −7.6; 2/3 at 3.79 Å, 2/3 at 6.56 Å and 2/3 at 7.56 Å, −7.6; none at 3.79 Å, none at 6.56 Å and all at 7.56 Å, −0.1; parallel, 0. With each relaxed and with the full k-points, this state lies 9.0 meV per Mn below parallel spins.", "This order shifts atoms by up to 0.01 Å, which is averaged out in the structure above.", "Band gap (RPBE): 2.50 eV, indirect. The least direct gap is 2.52 eV. That is in the zone of the magnetic cell, which is 4 times as large as the crystal's primitive cell and folds its bands."]}, "run_times": {"this_calculation": ["The learned potential PET-OMat, first guess at the structure, which DFT may not use (3 atoms): 12 s on 4 vCPUs (AMD EPYC).", "RPBE single point, 14 runs (spin-polarised): from 3 s (3 atoms, 81 k-points, light settings) to 7 s (6 atoms, 128 k-points, light settings) on 4 vCPUs, summing to 64 s.", "RPBE relaxation, 6 runs (spin-polarised): from 3 s (3 atoms, 108 k-points, 2 steps) to 53 s (6 atoms, 72 k-points, 13 steps) on 4 vCPUs, summing to 1.8 min.", "RPBE relaxation, 2 runs (spin-polarised): 34 s (6 atoms, 256 k-points, 7 steps) and 36 s (12 atoms, 128 k-points, 5 steps) on 16 vCPUs (Intel Xeon).", "RPBE single point with band energies, 3 runs (12 atoms, 128 k-points, spin-polarised): from 10 s (bands at 11 k-points) to 25 s (bands at 38 k-points) on 16 vCPUs, summing to 46 s.", "Together these used 43 vCPU-minutes."]}}